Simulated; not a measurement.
{"title": "CHF₃ breaking its C–F bond, on bare TiN(111), ending in Ti", "sort": "an etchant's dissociation", "process": "chemical etching, by neutral molecules or atoms in a vacuum, with no ions, light or solvent", "equation": "the surface + CHF₃(g) → CHF₂ (on 3 Ti) + F (on 3 Ti)", "notation": "A star marks an atom that is bound to the rest of the solid, a dot a dangling bond, and (g) one molecule or atom in the gas.", "surface": "bare TiN(111), ending in Ti.", "molecules": ["CHF₃, trifluoromethane"], "series": [{"series": "A molecule breaks one of its bonds on a bare surface (the surface: bare TiN(111), ending in Ti)", "what_changes": "the etchant", "here": "CHF₃"}, {"series": "A molecule breaks one of its bonds on a bare surface (the etchant: CHF₃)", "what_changes": "the surface and its site", "here": "bare TiN(111), ending in Ti"}], "method": {"slab": "The slab was cut from the bulk crystal, with 7 atomic layers, of which 4 are Ti. The lowest 3 are held at the bulk's places. A held layer of O covers its back. For this record DFT relaxed all but the 48 held atoms of the slab's 96 (Ti₄₈N₃₆O₁₂), in a periodic cell of 10.35 by 10.35 Å at 120° (0.93 nm²) that is 25 Å high.", "dft": "Plane-wave PAW DFT, with a cutoff of 570 eV (around which the plane waves fade out), a 3×3 mesh of k-points shifted from Γ by 0.5 and 0.5 of a step, Gaussian smearing of 0.2 eV and a dipole correction. Each gas is one molecule in a box, at the same cutoff. Structures were converged on r²SCAN+rVV10's own forces, to 0.03 eV/Å unless a doubt says otherwise, by our optimiser, in which a learned potential only chooses the next point. Each energy is then a single point with a search for lower electronic states, magnetic ones included. The values in rev-vdW-DF2 and RPBE are such single points on r²SCAN+rVV10's structures, and not those methods' own minima or saddles. RPBE has no dispersion term, so can put a state that dispersion binds, as it does a large adsorbed molecule, far too high.", "search": "Paths were searched with the potential PET-MAD (PET-MAD-S 1.6, learned from r²SCAN without spin), with D3(BJ) added. From 2 choices of reacting atoms it relaxed 112 poses with the bonds half made, tried to climb from 16 of them to saddles, and drove the bonds from 10 other starts, and found 16 paths, repeats included. The choices were of these sorts: with only F drawn to Ti; with F drawn to Ti and C to Ti. 4 of the lowest paths were then tried in DFT. The record gives one that runs downhill from the gas if there is one, and otherwise the lowest, preferring those without side reactions. Each saddle has a negative curvature in DFT, and was followed down on both sides. A lower path, or another reaction altogether, may exist. Any barrier between the gas and the path's start wasn't searched for in DFT. Beside those counts, a second search from 40 new starts, with another learned potential, offered DFT no further path. The lowest product was sought from poses of the whole gas, and then by 392 relaxations in another learned potential, with the fragments set down at random sites or as in like cases' products. DFT relaxed 4 of the forms that those searches gave. The times that are listed leave out those searches' runs on the potentials.", "zero_point_terms": "They are harmonic, from the vibrations of 9 atoms at and around the reacting bonds, with all the others held.", "warnings": "The optimiser's points go through the program's interface for dynamics, which can warn of a trajectory's energy whenever the search jumps to an unrelated structure. A real change of electronic state at a given structure shows against its single point, and is then listed as a doubt."}, "known_errors": ["This sort of step hasn't been checked against measurements. Where 17 saddles from the same search were set against experiments, mostly for small molecules on silicon and metals, r²SCAN+rVV10's energy from the gas was off by 0.38 eV on average (70% of their mean size), and too low in 16. In a related check of 14 measured bonds of H, O, Cl and I atoms to metals, r²SCAN+rVV10 overbound by a mean 12% (28% in the four with a halogen), where RPBE erred by 5%.", "In a random 44 steps with a whole barrier, a harder search from another seed moved that by a mean 0.04 eV (3%), and lowered no highest saddle by over 0.05 eV, but in two it found only a barrier 0.3 or 0.5 eV (5 or 48%) higher. Of eight with a partial or stray path, it lowered one by 1.05 eV (75% of those barriers' mean). Of 11 with no barrier, it gave a saddle in one. ", "Energies are electronic ones, extrapolated to no smearing, with no zero-point, thermal or entropy terms and no spin–orbit coupling. They hold for this slab and coverage, and the slab's size wasn't varied for this case."], "doubts": ["Some of these results are doubtful; see the notes after them."], "reacting_bonds": {"mechanism_searched": "One C–F bond parts. The halves were drawn towards open atoms of the surface, but are free to end anywhere, or to part further.", "site_and_mechanism": "with only F drawn to Ti", "bonds_to_break": ["F99–C97"], "pairs_that_the_search_drew_together": ["Ti73–F99"]}, "outcome": "One saddle was found on the path. The lowest product found with no other bond of the gas parted is another form of CHF₂ (on 3 Ti) + F (on 3 Ti).", "values": [{"quantity": "barrier", "definition": "The energy of the saddle less that of the path's start.", "eV": {"r²SCAN+rVV10": 0.48, "rev-vdW-DF2": 0.37, "RPBE": 0.62}, "agreement": "The slab's 2 methods with dispersion span 0.11 eV, or 23% of r²SCAN+rVV10's value.", "zero_point_term_to_add_eV": {"r²SCAN+rVV10": -0.06}}, {"quantity": "saddle's energy from the gas", "definition": "The energy of the saddle less that of the reactants apart. It's negative where the saddle lies below the gas's level.", "eV": {"r²SCAN+rVV10": 0.22, "rev-vdW-DF2": 0.21, "RPBE": 0.8}, "agreement": "The slab's 2 methods with dispersion agree on the sign, and span 0.01 eV, or 5% of r²SCAN+rVV10's value. RPBE, without dispersion, has the same sign as r²SCAN+rVV10.", "zero_point_term_to_add_eV": {"r²SCAN+rVV10": -0.06}}, {"quantity": "reverse barrier", "definition": "The energy of the saddle less that of the path's end.", "eV": {"r²SCAN+rVV10": 3.93, "rev-vdW-DF2": 3.75, "RPBE": 3.3}, "agreement": "The slab's 2 methods with dispersion span 0.18 eV, or 5% of r²SCAN+rVV10's value.", "zero_point_term_to_add_eV": {"r²SCAN+rVV10": 0.05}}, {"quantity": "largest rise", "definition": "Each method's own largest rise from one state to a later one, between the reactants and the products, among the states that it calculated. In r²SCAN+rVV10 it's from the path's start to the saddle.", "eV": {"r²SCAN+rVV10": 0.48, "rev-vdW-DF2": 0.37, "RPBE": 0.8}, "agreement": "The slab's 2 methods with dispersion span 0.11 eV, or 23% of r²SCAN+rVV10's value.", "zero_point_term_to_add_eV": {"r²SCAN+rVV10": -0.06}}, {"quantity": "adsorption energy", "definition": "The energy of the path's start less that of the reactants apart. It's negative where the gas binds, before it reacts. Only places near the reacting sites were searched.", "eV": {"r²SCAN+rVV10": -0.26, "rev-vdW-DF2": -0.17, "RPBE": 0.18}, "agreement": "The slab's 2 methods with dispersion agree on the sign, and span 0.09 eV, or 35% of r²SCAN+rVV10's value. RPBE, without dispersion, has the opposite sign to r²SCAN+rVV10.", "zero_point_term_to_add_eV": {"r²SCAN+rVV10": 0.0}}, {"quantity": "reaction energy", "definition": "The energy of the path's end less that of the reactants apart. It's negative where the step releases energy. The product is the minimum in which this path ends, and may not be the lowest.", "eV": {"r²SCAN+rVV10": -3.7, "rev-vdW-DF2": -3.54, "RPBE": -2.5}, "agreement": "The slab's 2 methods with dispersion agree on the sign, and span 0.16 eV, or 4% of r²SCAN+rVV10's value. RPBE, without dispersion, has the same sign as r²SCAN+rVV10.", "zero_point_term_to_add_eV": {"r²SCAN+rVV10": -0.11}}, {"quantity": "reaction energy to the lowest product found", "definition": "The energy of the same bond's splitting, to the lowest product of a separate search over sites and conformers, which a learned potential proposed and DFT relaxed. No path to that product was calculated. This case's series take this value. In it C97 is bonded to H98, F100, F101, Ti83, Ti73 and Ti74; F99 is bonded to Ti77, Ti76 and Ti73.", "eV": {"r²SCAN+rVV10": -3.89, "rev-vdW-DF2": -3.77, "RPBE": -2.62}, "agreement": "The slab's 2 methods with dispersion agree on the sign, and span 0.12 eV, or 3% of r²SCAN+rVV10's value. RPBE, without dispersion, has the same sign as r²SCAN+rVV10."}], "rate_constants": {"about": "log₁₀ of rates in s⁻¹ over one saddle at one site, by harmonic transition-state theory. Each takes its method's energies, and r²SCAN+rVV10's quantum vibrations of the atoms that the zero-point terms cover, with those under 50 cm⁻¹ raised to that. The spread is that of the methods with dispersion. It isn't the whole error, since tunnelling, other paths, anharmonic motion and the other atoms' entropy are left out. None is given where a barrier is too low for the theory, or from a molecule that the method binds by under 3kT. They haven't been checked against measurements, and aren't rates of growth or etching.", "tables": [{"of": "From the gas over the saddle. It's for a free site and an ideal gas at 1 Torr, and holds while adsorbed molecules mostly desorb again. None is given where they would mostly fill the site.", "rates": [{"celsius": 25, "log10_per_second": {"r²SCAN+rVV10": -1.3, "rev-vdW-DF2": -1.0, "RPBE": -11.0}, "spread_in_decades": 0.3}, {"celsius": 250, "log10_per_second": {"r²SCAN+rVV10": 0.5, "rev-vdW-DF2": 0.6, "RPBE": -5.1}, "spread_in_decades": 0.1}, {"celsius": 600, "log10_per_second": {"r²SCAN+rVV10": 1.7, "rev-vdW-DF2": 1.8, "RPBE": -1.7}, "spread_in_decades": 0.1}]}, {"of": "From the path's start over the saddle. The molecule can desorb instead, so this doesn't rank gases by how readily they react.", "rates": [{"celsius": 25, "log10_per_second": {"r²SCAN+rVV10": 5.3, "rev-vdW-DF2": 7.2, "RPBE": null}, "spread_in_decades": 1.9}, {"celsius": 250, "log10_per_second": {"r²SCAN+rVV10": 8.6, "rev-vdW-DF2": 9.6, "RPBE": null}, "spread_in_decades": 1.0}, {"celsius": 600, "log10_per_second": {"r²SCAN+rVV10": 10.3, "rev-vdW-DF2": null, "RPBE": null}}]}, {"of": "Backwards from the path's end over the saddle.", "rates": [{"celsius": 25, "log10_per_second": {"r²SCAN+rVV10": -53.3, "rev-vdW-DF2": -50.4, "RPBE": -42.8}, "spread_in_decades": 2.9}, {"celsius": 250, "log10_per_second": {"r²SCAN+rVV10": -24.2, "rev-vdW-DF2": -22.5, "RPBE": -18.2}, "spread_in_decades": 1.7}, {"celsius": 600, "log10_per_second": {"r²SCAN+rVV10": -8.8, "rev-vdW-DF2": -7.8, "RPBE": -5.3}, "spread_in_decades": 1.0}]}]}, "notes": ["rev-vdW-DF2's values are less sure, since the program warned of the path's start, the saddle and the path's end (unconfirmed state).", "In rev-vdW-DF2 the atoms' moments differ much from r²SCAN+rVV10's in the path's end.", "RPBE's values are less sure, since the program warned of the path's start, the saddle and the path's end (unconfirmed state)."], "states": {"about": "All of these are r²SCAN+rVV10's, unless a key names another method. An atom's number is its place in the cell, and a bonded neighbour is any atom within about 1.3 times the sum of the covalent radii, which at a saddle can be a mere contact. Energies count from the surface before the step, with any arriving gas far away. An imaginary wavenumber is from DFT's curvature along a direction that the optimiser's model gave, so its size is a lower limit. Stiff vibrations are the harmonic ones above 1300 cm⁻¹, of the atoms around the reacting bonds alone. Atoms' moments are Hirshfeld's. Where a molecule has no bound empty level, its LUMO is a state of its box. A d band's centre is taken from 10 eV below the Fermi level to 5 eV above. The dipole is the whole cell's, and is positive where its positive end is on top.", "in_order": [{"state": "the surface before the step", "is": "a minimum", "bonded_neighbours_Å": {"Ti73": "N70 2.06, N72 2.06, N61 2.06"}, "bader_charges_e": {"Ti73": 1.04}, "moments_muB": {"cell": 9.3, "Ti73": 0.79}, "work_function_eV": 4.57, "d_band_centres_from_the_fermi_level_eV": {"Ti73": 0.89}, "cell's_moment_by_method_muB": {"r²SCAN+rVV10": 9.3, "rev-vdW-DF2": 7.4, "RPBE": 8.1}, "dipole_e_Å": 0.73}, {"state": "the arriving gas", "is": "a molecule of CHF₃", "lengths_Å": {"F99–C97": 1.34}, "stiff_vibrations_per_cm": [1378, 1383, 3103], "bonded_neighbours_Å": {"C97": "H98 1.09, F100 1.34, F99 1.34, F101 1.34", "F99": "C97 1.34"}, "bader_charges_e": {"C97": 1.93, "F99": -0.67}, "homo_lumo_gap_eV": {"r²SCAN+rVV10": 9.86}}, {"state": "the path's start", "is": "a minimum", "energy_eV": -0.26, "lengths_Å": {"F99–C97": 1.39, "Ti73–F99": 2.36}, "stiff_vibrations_per_cm": [1337, 1381, 3081], "bonded_neighbours_Å": {"Ti73": "N61 2.08, N72 2.09, N70 2.09, F99 2.36", "C97": "H98 1.09, F100 1.32, F101 1.32, F99 1.39", "F99": "C97 1.39, Ti73 2.36"}, "bader_charges_e": {"Ti73": 1.16, "C97": 1.87, "F99": -0.72, "sum over the atoms from the gas": -0.09}, "moments_muB": {"cell": 9.16, "Ti73": 0.78, "C97": 0.02, "F99": 0.06}, "work_function_eV": 4.32, "dipole_e_Å": 0.85}, {"state": "the saddle", "is": "a saddle", "energy_eV": 0.22, "lengths_Å": {"F99–C97": 1.7, "Ti73–F99": 2.33}, "imaginary_wavenumber_per_cm": 672, "stiff_vibrations_per_cm": [1402, 3125], "bonded_neighbours_Å": {"Ti73": "N61 2.05, N72 2.05, N70 2.06, F99 2.33", "C97": "H98 1.09, F101 1.29, F100 1.29, F99 1.70", "F99": "C97 1.70, Ti73 2.33, Ti83 2.35, Ti82 2.37"}, "bader_charges_e": {"Ti73": 1.13, "C97": 1.68, "F99": -0.73, "sum over the atoms from the gas": -0.22}, "moments_muB": {"cell": 8.16, "Ti73": 0.41, "C97": 0.1, "F99": 0.06}, "work_function_eV": 3.6, "dipole_e_Å": 1.22, "other_bonds_since_the_reactants": "Ti82–F99 and Ti83–F99 formed"}, {"state": "the path's end", "is": "a minimum", "energy_eV": -3.7, "lengths_Å": {"F99–C97": 3.41, "Ti73–F99": 2.26}, "stiff_vibrations_per_cm": [2887], "bonded_neighbours_Å": {"Ti73": "N72 2.12, N61 2.13, N70 2.13, F101 2.24, F99 2.26, C97 2.50", "C97": "H98 1.11, F101 1.44, F100 1.45, Ti77 2.23, Ti74 2.42, Ti73 2.50", "F99": "Ti82 2.07, Ti83 2.08, Ti73 2.26"}, "bader_charges_e": {"Ti73": 1.34, "C97": 0.38, "F99": -0.8, "sum over the atoms from the gas": -1.67}, "moments_muB": {"cell": 6.64, "Ti73": 0.24, "C97": 0.01, "F99": 0.05}, "work_function_eV": 4.32, "dipole_e_Å": 0.85, "other_bonds_since_the_reactants": "Ti73–C97, Ti73–F101, Ti74–C97, Ti74–F100, Ti77–C97, Ti82–F99 and Ti83–F99 formed"}]}, "structures": {"about": "Positions in Å of the reacting groups and the atoms that hold them, with the vacuum along +z. The minima and saddles are r²SCAN+rVV10's. The slab is periodic in its plane, so two bonded atoms may be printed a cell apart.", "the path's start": "N61 -3.45 8.96 13.09; N70 -6.03 7.47 13.10; N72 -3.45 5.98 13.09; Ti73 -4.30 7.47 14.27; Ti74 -4.30 10.46 14.20; Ti77 -1.72 8.96 14.19; Ti82 -6.91 5.97 14.20; Ti83 -6.91 8.97 14.20; C97 -3.55 7.77 17.63; H98 -2.59 8.01 17.17; F99 -4.45 7.41 16.63; F100 -4.08 8.79 18.28; F101 -3.47 6.73 18.45", "the saddle": "N61 -3.45 8.96 13.08; N70 -6.04 7.47 13.09; N72 -3.45 5.97 13.08; Ti73 -4.31 7.47 14.20; Ti74 -4.31 10.46 14.20; Ti77 -1.74 8.95 14.21; Ti82 -6.90 5.97 14.21; Ti83 -6.90 8.97 14.21; C97 -5.63 7.58 17.45; H98 -4.57 7.84 17.40; F99 -5.99 7.49 15.80; F100 -6.44 8.49 17.87; F101 -5.93 6.40 17.87", "the path's end": "N61 -3.46 8.96 13.03; N70 -6.02 7.47 13.03; N72 -3.45 5.98 13.09; Ti73 -4.32 7.49 14.31; Ti74 -4.26 10.43 14.27; Ti77 -1.78 8.97 14.21; Ti82 -6.88 6.01 14.24; Ti83 -6.89 8.93 14.23; C97 -3.20 9.03 15.93; H98 -2.26 9.09 16.52; F99 -6.22 7.48 15.54; F100 -4.04 10.10 16.43; F101 -3.90 7.89 16.47"}, "notes_on_the_results": {"doubts": ["This slab's lowest state is magnetic in r²SCAN+rVV10, and more weakly so in RPBE, which wasn't checked against a measurement.", "The program warned of the electronic state or energy of the lowest product (unconfirmed state).", "The program warned of the lowest product in rev-vdW-DF2 (unconfirmed state).", "The program warned of the lowest product in RPBE (unconfirmed state).", "The program warned of the electronic state or energy of the path's end (unconfirmed state)."]}, "run_times": ["search for the step's paths with the learned potential PET-MAD and D3(BJ) (101 atoms): 2,295 s on 16 vCPUs (AMD EPYC).", "starts for a second search with the learned potential PET-MAD and D3(BJ) (101 atoms): 362 s on 8 vCPUs (AMD EPYC).", "searches for saddles and their ends with a learned potential, and not DFT (101 atoms): 133 s on one shared H100.", "r²SCAN+rVV10 relaxation, with the learned potential PET-MAD choosing the steps, 8 runs (96 to 101 atoms): 1,326 to 8,143 s each on 16 vCPUs (AMD EPYC, AMD EPYC 9755, Intel Xeon, Intel Xeon 6975P-C).", "r²SCAN+rVV10 single point, with a search for lower electronic states, 11 runs (96 to 101 atoms): 1,529 to 4,170 s each on 16 vCPUs (AMD EPYC, AMD EPYC 9755, Intel Xeon, Intel Xeon Platinum 8488C).", "r²SCAN+rVV10 relaxation of a molecule in the DFT code, with the learned potential PET-MAD choosing the steps (5 atoms): 20 s on 8 vCPUs (AMD EPYC).", "r²SCAN+rVV10 single point of a molecule in the DFT code, with a search for lower electronic states (5 atoms): 22 s on 8 vCPUs (AMD EPYC).", "r²SCAN+rVV10 search for saddles and their ends in the DFT code, with the learned potential PET-MAD choosing the steps (101 atoms): 16,519 s on 16 vCPUs (AMD EPYC).", "rev-vdW-DF2 single point, with a search for lower electronic states, 2 runs (96 to 101 atoms): 1,730 to 1,930 s each on 16 vCPUs (AMD EPYC 9755, Intel Xeon).", "RPBE single point, with a search for lower electronic states, 2 runs (96 to 101 atoms): 1,475 to 2,738 s each on 16 vCPUs (AMD EPYC 9755, Intel Xeon Platinum 8259CL).", "rev-vdW-DF2 single point of a molecule in the DFT code, with a search for lower electronic states (5 atoms): 11 s on 8 vCPUs (AMD EPYC).", "RPBE single point of a molecule in the DFT code, with a search for lower electronic states (5 atoms): 7 s on 8 vCPUs (AMD EPYC).", "rev-vdW-DF2 single points on 3 structures in the DFT code, with a search for lower electronic states (101 atoms): 3,458 s on 16 vCPUs (Intel Xeon).", "RPBE single points on 3 structures in the DFT code, with a search for lower electronic states (101 atoms): 9,565 s on 16 vCPUs (Intel Xeon).", "r²SCAN+rVV10 force constants by finite differences in the DFT code, 4 runs (96 to 101 atoms): 3,514 to 8,075 s each on 16 vCPUs (AMD EPYC, AMD EPYC 9755, Intel Xeon).", "r²SCAN+rVV10 force constants by finite differences in the DFT code (5 atoms): 59 s on 8 vCPUs (AMD EPYC)."]}